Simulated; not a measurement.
{"formula": "SrNi12Si6", "space_group": "R-3m", "property": "relaxed structure and formation energy", "method": {"name": "r²SCAN", "program": "dft", "known_error": "On alloys and other crystals with few anions or none in our tests, it missed measured formation enthalpies by 0.05 eV per atom and volumes by 1.5% on average. Its competing phases and elements may have used any of our builds. Put on one zero, their energies agreed within 0.13 meV per atom in nine of ten, but about one magnetic run in fifty ended in another state."}, "notes": ["A learned potential took the relaxation's first steps, and DFT finished it. No distortion of lower symmetry was looked for, except any that an order of spins or orbitals brings, so the crystal may be unstable against one.", "The hull is built from a list of measured and predicted phases of these elements, in the same method. Most of those were relaxed by a learned potential and then loosely by DFT, which in a few left the potential's cell as it was.", "In our tests the cohesive energies of 22 transition metals missed by 0.4 eV per atom on average, and a compound carries its elements' errors in proportion.", "The states at the Fermi level are averaged over about 0.1 eV.", "A label such as Ni1 counts that element's sites, in the structure's order.", "The formation energy is relative to fcc Sr (ferromagnetic in r²SCAN, unlike the real metal; the moments lower that metal by about 8 meV per Sr atom), ferromagnetic fcc Ni and diamond Si.", "Our list of phases has no other structure of this formula, so none was compared."], "structure": {"cell": {"a": 10.392, "c": 7.801}, "sites": [["Sr", "3a", 0, 0, 0], ["Ni", "18g", 0.3725, 0, 0.5], ["Ni", "18h", 0.0932, 0.9068, 0.3506], ["Si", "18h", 0.1454, 0.8546, 0.6094]], "relaxed_in": "r²SCAN", "before_relaxation": {"source": "a calculated one from the Alexandria database", "space_group": "R-3m", "cell": {"a": 10.479, "c": 7.879}, "sites": [["Sr", "3a", 0, 0, 0], ["Ni", "18g", 0.3736, 0, 0.5], ["Ni", "18h", 0.0913, 0.9087, 0.3506], ["Si", "18h", 0.1464, 0.8536, 0.6075]]}}, "values": {"formation_energy_eV_per_atom": -0.451, "energy_above_hull_meV_per_atom": 86, "cohesive_energy_eV_per_atom": 4.96, "band_gap_eV": 0.0, "states_at_fermi_level_per_eV_per_atom": 0.52, "unenhanced_sommerfeld_coefficient_mJ_per_K2_per_mol_of_atoms": 1.24, "density_g_per_cm3": 6.56, "volume_Å3_per_atom": 12.8, "magnetic_order": "none", "dimensions_of_bonding": 3, "is_polar": false, "nearest_neighbours_Å": {"Ni–Si": 2.23, "Sr–Ni": 3.21}, "neighbours": {"Sr": "18 Ni (6 at 3.21 and 12 at 3.53 Å) and 6 Si at 3.41 Å [6 more Si at 4.02 Å]", "Ni1": "4 Si (2 at 2.23 and 2 at 2.24 Å), 7 Ni at 2.60 to 2.81 Å and 2 Sr at 3.53 Å", "Ni2": "4 Si (1 at 2.23, 2 at 2.32 and 1 at 2.85 Å), 9 Ni at 2.60 to 2.90 Å and 1 Sr at 3.21 Å", "Si": "8 Ni (7 at 2.23 to 2.32 and 1 at 2.85 Å), 2 Si at 3.13 Å and 1 Sr at 3.41 Å [1 more Sr at 4.02 Å]"}, "lowest_mixture_of_other_formulas": [{"formula": "SrNi5Si3", "space_group": "Cmcm", "share_of_atoms": 0.474, "formation_energy_eV_per_atom": -0.587, "structure_is_from": "Alexandria"}, {"formula": "Ni2Si", "space_group": "Pnma", "share_of_atoms": 0.316, "formation_energy_eV_per_atom": -0.529, "structure_is_from": "the Materials Project"}, {"formula": "Ni3Si", "space_group": "Pm-3m", "share_of_atoms": 0.21, "formation_energy_eV_per_atom": -0.437, "structure_is_from": "the Materials Project"}], "energy_above_that_mixture_meV_per_atom": 86}, "notes_on_the_results": {"notes": ["No lower state came from starting with parallel or opposed spins."]}, "run_times": {"relaxation_and_ground_state": ["The learned potential PET-OMat, first guess at the structure, which DFT may not use (19 atoms): 11 s on 4 vCPUs (AMD EPYC).", "r²SCAN single point, 3 runs (19 atoms): from 16 s (175 k-points, light settings) to 38 s (54 k-points, spin-polarised) on 4 vCPUs (Intel Xeon), summing to 72 s.", "r²SCAN single point, 9 runs: from 9 s to 41 s (both of those: 19 atoms, 175 k-points, spin-polarised, light settings) on 16 vCPUs (Intel Xeon), summing to 3.4 min.", "r²SCAN relaxation (19 atoms, 176 k-points, 6 steps): 24 s on 16 vCPUs (Intel Xeon).", "r²SCAN single point with band energies (19 atoms, 6×6×6 k-mesh, bands at 116 k-points): 22 s on 16 vCPUs (Intel Xeon).", "Together these used 72 vCPU-minutes."]}}